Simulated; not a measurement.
{"material": "YPt₂ on diamond(001)", "family": "contacts to diamond", "design": {"semiconductor": "diamond", "face": "(001)", "contact": "YPt2", "termination": null}, "name": "YPt₂ on diamond(001)", "semiconductor": "diamond", "semiconductor_face": "(001)", "contact": "YPt2", "contact_structure": "relaxed from COD 2310882", "contact_space_group": "Fd-3m", "spin": "none, so any magnetic order is left out", "terminating_element": null, "segregated_element": null, "method": "Periodic cells of alternating semiconductor and contact, each with two interfaces and its own orientation of the contact, which takes the strain. The learned potential PET-MAD chose each cell's endings and arrangement. Our DFT code then relaxed all but the semiconductor's middle in r²SCAN (PAW, 480 eV). A barrier joins r²SCAN's Fermi level to the bulk's HSE06 band edges through the electrostatic potential in that middle, with spin–orbit coupling in the valence edge. It and the interface energy are means of the cell's two interfaces. The interface energy is against the bulk semiconductor and the strained contact, whose strain energy is the learned potential's, at the chemical potentials given, which are in the middle of any range that is left free, and against the pure element for any added atoms. That with no reservoir has each cell at the potentials that favour it least, of those that the two crystals allow. A relaxation has settled once its forces are under 0.12 eV/Å and the next step promises under 0.03 eV, or once they are under 0.35 eV/Å and two steps have gained under 0.03 eV.", "check_against_measurements": {"summary": "This method failed its comparison with measurements on such contacts. Against published hole barriers of 38 contacts on bare or terminated diamond, it was 0.62 eV off (root mean square), and 0.31 eV too high on average. The difference between two contacts or terminations was 0.66 eV off, which ties with the 0.67 eV of predicting none. Compounds and interface energies are unchecked. That comparison came before terminated faces were made to keep their order, and a rerun of most of those cases was no better. The calculated gap is 5.30 eV, against a measured 5.47 (as quoted by Baumann and Nemanich, Journal of Applied Physics 83, 2072, 1998). So these values are this method's, and aren't known to be a real contact's.", "properties": {}}, "notes": ["every interface is clean and at 0 K; the search lets the outer 3 to 4 Å of each crystal mix, which for a reactive metal can take up most or all of the contact, as that may be only 11 Å thick", "the search is short and can miss the lowest arrangement, and the barriers have no image lowering or band bending", "the k-mesh is shifted to leave out the zone's centre, so states at a band's very edge aren't sampled; a negative barrier means that the Fermi level lies in the band, and its size is rough", "VASP supplied the band edges' small steps from the k-mesh to the true extrema, and the spin–orbit shift"], "electron_barrier_eV": 4.1, "hole_barrier_eV": 1.19, "hse06_band_gap_eV": 5.3, "interface_energy_J_per_m2": 4.31, "interface_energy_with_no_reservoir_J_per_m2": 4.66, "values_are": "means over the cells", "cells_without_a_result": 0, "barrier_standard_error_eV": 0.09, "barrier_standard_error_is": "from these cells' scatter", "chemical_potentials_against_the_elements_eV": {"C": 0.0, "Y": -1.78, "Pt": -0.89}, "cells": [{"contact_face": "(110)", "contact_strains_percent": [-1.2, -6.9], "area_angstrom2": 38.0, "formula": "C132Pt18Y10", "electron_barrier_eV": 4.27, "hole_barrier_eV": 1.03, "interface_energy_J_per_m2": 3.87, "k_mesh": [6, 4, 1], "largest_force_eV_per_angstrom": 0.328, "relaxation_settled": true, "thickest_mixed_layer_angstrom": 0.0, "contact_atoms": 28, "contact_atoms_over_3.6_angstrom_from_the_semiconductors": 18, "structure_from_the_learned_potential": {"lattice_angstrom": [[5.035, 0.0, 0.0], [0.0, 7.553, 0.0], [0.013, -3.698, 33.616]], "species": ["Pt", "Y", "Y", "Pt", "Pt", "Pt", "Y", "Pt", "Pt", "Y", "C", "C", "C", "C", "C", "C", "C", "C", "C", "C", "C", "C", "C", "C", "C", "C", "C", "C", "C", "C", "C", "C", "C", "C", "C", "C", "C", "C", "C", "C", "C", "C", "C", "C", "C", "C", "C", "C", "C", "C", "C", "C", "C", "C", "C", "C", "C", "C", "C", "C", "C", "C", "C", "C", "C", "C", "C", "C", "C", "C", "C", "C", "C", "C", "C", "C", "C", "C", "C", "C", "C", "C", "C", "C", "C", "C", "C", "C", "C", "C", "C", "C", "C", "C", "C", "C", "C", "C", "C", "C", "C", "C", "C", "C", "C", "C", "C", "C", "C", "C", "C", "C", "C", "C", "C", "C", "C", "C", "C", "C", "C", "C", "C", "C", "C", "C", "C", "C", "C", "C", "C", "C", "C", "C", "C", "C", "C", "C", "C", "C", "C", "C", "Y", "Pt", "Pt", "Y", "Pt", "Pt", "Pt", "Y", "Y", "Pt", "Pt", "Pt", "Pt", "Y", "Y", "Pt", "Pt", "Pt"], "cartesian_positions_angstrom": [[1.12, 1.097, -13.606], [-0.015, 5.934, -13.625], [2.495, 3.936, -13.425], [3.634, 1.302, -13.302], [2.472, 6.703, -12.258], [0.076, 3.167, -12.153], [-0.003, 0.151, -10.855], [3.794, 4.999, -10.673], [1.275, 4.995, -10.612], [2.534, 2.397, -10.439], [4.185, 1.254, -8.88], [0.848, 1.266, -8.878], [4.239, 3.827, -8.824], [0.791, 3.834, -8.817], [4.233, 6.243, -8.803], [0.804, 6.243, -8.804], [3.863, 2.512, -8.055], [3.855, 7.548, -8.046], [1.169, 2.524, -8.049], [1.175, 7.55, -8.054], [3.861, 5.03, -7.957], [1.159, 5.038, -7.946], [2.512, 7.547, -7.224], [2.519, 2.519, -7.219], [2.508, 5.037, -7.175], [5.03, 2.524, -7.041], [0.003, 7.542, -7.042], [5.028, 5.029, -6.971], [2.518, 1.257, -6.292], [2.518, 6.296, -6.268], [2.521, 3.773, -6.274], [5.027, 1.253, -6.196], [5.031, 6.3, -6.166], [5.029, 3.768, -6.16], [1.269, 1.251, -5.349], [3.758, 1.257, -5.342], [1.268, 6.292, -5.33], [1.268, 3.768, -5.334], [3.763, 3.762, -5.321], [3.763, 6.302, -5.326], [3.766, 0.001, -4.446], [1.27, -0.006, -4.449], [1.275, 2.51, -4.45], [1.273, 5.03, -4.444], [3.762, 2.508, -4.441], [3.763, 5.036, -4.445], [2.518, 0.0, -3.561], [2.518, 2.518, -3.561], [2.518, 5.036, -3.561], [0.0, 0.0, -3.561], [0.0, 2.518, -3.561], [0.0, 5.036, -3.561], [2.518, 1.259, -2.67], [2.518, 3.777, -2.67], [2.518, 6.294, -2.67], [0.0, 1.259, -2.67], [0.0, 3.777, -2.67], [5.036, 6.294, -2.67], [3.777, 6.294, -1.78], [3.777, 1.259, -1.78], [3.777, 3.777, -1.78], [1.259, 6.294, -1.78], [1.259, 1.259, -1.78], [1.259, 3.777, -1.78], [3.777, 7.553, -0.89], [3.777, 2.518, -0.89], [3.777, 5.036, -0.89], [1.259, 7.553, -0.89], [1.259, 2.518, -0.89], [1.259, 5.036, -0.89], [0.0, 5.036, 0.0], [0.0, 0.0, 0.0], [0.0, 2.518, 0.0], [2.518, 5.036, 0.0], [2.518, 0.0, 0.0], [2.518, 2.518, 0.0], [0.0, 6.294, 0.89], [0.0, 1.259, 0.89], [0.0, 3.777, 0.89], [2.518, 6.294, 0.89], [2.518, 1.259, 0.89], [2.518, 3.777, 0.89], [1.259, 3.777, 1.78], [1.259, 6.294, 1.78], [1.259, 1.259, 1.78], [3.777, 3.777, 1.78], [3.777, 6.294, 1.78], [3.777, 1.259, 1.78], [1.259, 5.036, 2.67], [1.259, 7.553, 2.67], [1.259, 2.518, 2.67], [3.777, 5.036, 2.67], [3.777, 7.553, 2.67], [3.777, 2.518, 2.67], [2.518, 2.518, 3.561], [2.518, 5.036, 3.561], [2.518, 0.0, 3.561], [5.036, 2.518, 3.561], [5.036, 5.036, 3.561], [5.036, 0.0, 3.561], [5.032, 1.258, 4.436], [-0.005, 3.784, 4.442], [0.006, 6.288, 4.436], [2.516, 3.779, 4.46], [2.525, 6.292, 4.447], [2.519, 1.261, 4.447], [1.243, 1.259, 5.33], [1.249, 6.284, 5.339], [3.789, 1.258, 5.33], [3.8, 6.288, 5.338], [3.79, 3.785, 5.343], [1.241, 3.774, 5.335], [1.244, -0.01, 6.219], [3.795, 7.551, 6.22], [1.24, 2.522, 6.22], [3.788, 2.519, 6.214], [1.245, 5.031, 6.235], [3.794, 5.036, 6.241], [2.515, 2.518, 7.047], [2.518, -0.014, 7.048], [2.52, 5.034, 7.082], [0.002, -0.008, 7.158], [-0.004, 2.514, 7.156], [-0.0, 5.033, 7.186], [2.514, 1.253, 7.861], [2.507, 6.299, 7.928], [2.521, 3.762, 7.927], [-0.003, 1.252, 8.065], [0.001, 3.767, 8.099], [-0.003, 6.295, 8.11], [3.675, 1.249, 8.834], [1.352, 1.253, 8.851], [3.689, 6.279, 8.931], [1.333, 6.291, 8.94], [3.686, 3.768, 8.94], [1.352, 3.769, 8.942], [3.324, 0.032, 9.683], [1.717, 0.039, 9.69], [3.312, 2.451, 9.697], [1.723, 2.461, 9.717], [3.364, 5.022, 9.767], [1.663, 5.029, 9.767], [0.014, 3.889, 11.331], [3.791, 1.284, 11.49], [1.276, 1.295, 11.564], [2.511, 6.135, 11.737], [2.61, 3.122, 13.042], [4.991, 7.13, 13.144], [1.127, 4.984, 14.192], [-0.012, 2.344, 14.316], [2.513, 0.348, 14.512], [3.649, 5.188, 14.502], [0.135, 6.879, 15.911], [2.417, 3.205, 15.834], [3.893, 1.361, 17.084], [0.034, 4.07, 17.195], [2.551, 6.072, 17.306], [1.375, 1.226, 17.431], [2.654, 3.271, 18.592], [4.938, 6.923, 18.668]]}, "structure_relaxed_in_r2scan": {"lattice_angstrom": [[5.035, 0.0, 0.0], [0.0, 7.553, 0.0], [-0.003, -3.616, 33.73]], "species": ["Pt", "Y", "Y", "Pt", "Pt", "Pt", "Y", "Pt", "Pt", "Y", "C", "C", "C", "C", "C", "C", "C", "C", "C", "C", "C", "C", "C", "C", "C", "C", "C", "C", "C", "C", "C", "C", "C", "C", "C", "C", "C", "C", "C", "C", "C", "C", "C", "C", "C", "C", "C", "C", "C", "C", "C", "C", "C", "C", "C", "C", "C", "C", "C", "C", "C", "C", "C", "C", "C", "C", "C", "C", "C", "C", "C", "C", "C", "C", "C", "C", "C", "C", "C", "C", "C", "C", "C", "C", "C", "C", "C", "C", "C", "C", "C", "C", "C", "C", "C", "C", "C", "C", "C", "C", "C", "C", "C", "C", "C", "C", "C", "C", "C", "C", "C", "C", "C", "C", "C", "C", "C", "C", "C", "C", "C", "C", "C", "C", "C", "C", "C", "C", "C", "C", "C", "C", "C", "C", "C", "C", "C", "C", "C", "C", "C", "C", "Y", "Pt", "Pt", "Y", "Pt", "Pt", "Pt", "Y", "Y", "Pt", "Pt", "Pt", "Pt", "Y", "Y", "Pt", "Pt", "Pt"], "cartesian_positions_angstrom": [[1.179, 1.069, -13.666], [0.005, 5.899, -13.667], [2.522, 3.884, -13.372], [3.697, 1.234, -13.348], [2.484, 6.676, -12.333], [0.127, 3.085, -12.18], [-0.006, 0.113, -10.841], [3.795, 4.929, -10.715], [1.269, 4.982, -10.629], [2.529, 2.346, -10.374], [4.196, 1.254, -8.883], [0.842, 1.253, -8.881], [4.236, 3.827, -8.845], [0.809, 3.833, -8.831], [4.243, 6.248, -8.811], [0.795, 6.246, -8.812], [3.862, 2.519, -8.058], [3.866, 7.548, -8.055], [1.175, 2.52, -8.057], [1.185, 7.547, -8.057], [3.872, 5.029, -7.973], [1.154, 5.035, -7.957], [2.526, 7.552, -7.239], [2.518, 2.529, -7.219], [2.516, 5.04, -7.192], [5.034, 2.528, -7.059], [0.008, 7.548, -7.051], [5.029, 5.034, -6.976], [2.52, 1.258, -6.303], [2.516, 6.306, -6.286], [2.514, 3.781, -6.276], [5.034, 1.261, -6.206], [5.036, 6.302, -6.165], [5.032, 3.768, -6.167], [1.27, 1.262, -5.356], [3.766, 1.265, -5.351], [1.276, 6.305, -5.336], [1.269, 3.774, -5.332], [3.76, 3.774, -5.332], [3.759, 6.306, -5.338], [3.763, 0.006, -4.454], [1.273, 0.007, -4.453], [1.273, 2.516, -4.452], [1.274, 5.041, -4.449], [3.761, 2.52, -4.45], [3.761, 5.042, -4.45], [2.518, 0.0, -3.561], [2.518, 2.518, -3.561], [2.518, 5.036, -3.561], [0.0, 0.0, -3.561], [0.0, 2.518, -3.561], [0.0, 5.036, -3.561], [2.518, 1.259, -2.67], [2.518, 3.777, -2.67], [2.518, 6.294, -2.67], [0.0, 1.259, -2.67], [0.0, 3.777, -2.67], [5.036, 6.294, -2.67], [3.777, 6.294, -1.78], [3.777, 1.259, -1.78], [3.777, 3.777, -1.78], [1.259, 6.294, -1.78], [1.259, 1.259, -1.78], [1.259, 3.777, -1.78], [3.777, 7.553, -0.89], [3.777, 2.518, -0.89], [3.777, 5.036, -0.89], [1.259, 7.553, -0.89], [1.259, 2.518, -0.89], [1.259, 5.036, -0.89], [0.0, 5.036, 0.0], [0.0, 0.0, 0.0], [0.0, 2.518, 0.0], [2.518, 5.036, 0.0], [2.518, 0.0, 0.0], [2.518, 2.518, 0.0], [0.0, 6.294, 0.89], [0.0, 1.259, 0.89], [0.0, 3.777, 0.89], [2.518, 6.294, 0.89], [2.518, 1.259, 0.89], [2.518, 3.777, 0.89], [1.259, 3.777, 1.78], [1.259, 6.294, 1.78], [1.259, 1.259, 1.78], [3.777, 3.777, 1.78], [3.777, 6.294, 1.78], [3.777, 1.259, 1.78], [1.259, 5.036, 2.67], [1.259, 7.553, 2.67], [1.259, 2.518, 2.67], [3.777, 5.036, 2.67], [3.777, 7.553, 2.67], [3.777, 2.518, 2.67], [2.518, 2.518, 3.561], [2.518, 5.036, 3.561], [2.518, 0.0, 3.561], [5.036, 2.518, 3.561], [5.036, 5.036, 3.561], [5.036, 0.0, 3.561], [5.037, 1.259, 4.444], [0.0, 3.779, 4.444], [-0.0, 6.29, 4.447], [2.514, 3.78, 4.456], [2.515, 6.292, 4.458], [2.519, 1.257, 4.455], [1.244, 1.256, 5.338], [1.242, 6.292, 5.345], [3.793, 1.263, 5.34], [3.79, 6.286, 5.343], [3.79, 3.783, 5.339], [1.241, 3.779, 5.345], [1.246, -0.007, 6.229], [3.792, 7.545, 6.22], [1.244, 2.523, 6.224], [3.796, 2.531, 6.226], [1.244, 5.034, 6.246], [3.79, 5.032, 6.246], [2.519, 2.526, 7.053], [2.522, -0.011, 7.058], [2.518, 5.033, 7.092], [-0.003, -0.017, 7.17], [0.002, 2.513, 7.173], [-0.001, 5.028, 7.195], [2.514, 1.261, 7.865], [2.515, 6.296, 7.943], [2.52, 3.765, 7.944], [0.001, 1.246, 8.081], [0.002, 3.763, 8.118], [-0.0, 6.29, 8.126], [3.675, 1.254, 8.846], [1.358, 1.257, 8.863], [3.695, 6.295, 8.947], [1.338, 6.296, 8.948], [3.691, 3.767, 8.95], [1.351, 3.77, 8.949], [3.308, 0.045, 9.7], [1.722, 0.04, 9.703], [3.323, 2.453, 9.722], [1.714, 2.458, 9.734], [3.361, 5.036, 9.773], [1.68, 5.037, 9.772], [0.011, 3.944, 11.266], [3.787, 1.305, 11.519], [1.277, 1.361, 11.605], [2.51, 6.176, 11.733], [2.646, 3.204, 13.069], [5.003, 7.163, 13.222], [1.18, 5.053, 14.239], [0.006, 2.403, 14.259], [2.525, 0.388, 14.56], [3.697, 5.218, 14.556], [0.154, 6.912, 16.0], [2.437, 3.241, 15.865], [3.973, 1.445, 17.134], [0.091, 4.119, 17.227], [2.608, 6.103, 17.392], [1.456, 1.226, 17.487], [2.67, 3.313, 18.62], [4.953, 6.983, 18.755]]}}, {"contact_face": "(100)", "contact_strains_percent": [4.1, 4.1], "area_angstrom2": 31.7, "formula": "C93Pt16Y9", "electron_barrier_eV": 3.98, "hole_barrier_eV": 1.32, "interface_energy_J_per_m2": 4.22, "k_mesh": [6, 6, 1], "largest_force_eV_per_angstrom": 0.22, "relaxation_settled": true, "thickest_mixed_layer_angstrom": 0.0, "contact_atoms": 25, "contact_atoms_over_3.6_angstrom_from_the_semiconductors": 17, "structure_from_the_learned_potential": {"lattice_angstrom": [[2.518, 5.035, 0.0], [-5.035, 2.518, 0.0], [-2.264, 0.47, 32.695]], "species": ["Pt", "Pt", "Y", "Pt", "Pt", "Y", "C", "C", "C", "C", "C", "C", "C", "C", "C", "C", "C", "C", "C", "C", "C", "C", "C", "C", "C", "C", "C", "C", "C", "C", "C", "C", "C", "C", "C", "C", "C", "C", "C", "C", "C", "C", "C", "C", "C", "C", "C", "C", "C", "C", "C", "C", "C", "C", "C", "C", "C", "C", "C", "C", "C", "C", "C", "C", "C", "C", "C", "C", "C", "C", "C", "C", "C", "C", "C", "C", "C", "C", "C", "C", "C", "C", "C", "C", "C", "C", "C", "C", "C", "C", "C", "C", "C", "C", "C", "C", "C", "C", "C", "Y", "Pt", "Pt", "Y", "Pt", "Pt", "Y", "Pt", "Pt", "Y", "Pt", "Pt", "Y", "Pt", "Pt", "Y", "Pt", "Pt", "Y"], "cartesian_positions_angstrom": [[-0.925, 6.636, -11.971], [1.336, 5.132, -11.741], [-3.794, 3.981, -10.464], [-0.935, 4.91, -10.038], [-1.537, 2.171, -9.902], [1.72, 4.256, -8.983], [-3.796, 4.61, -7.948], [-1.208, 4.544, -7.963], [-3.84, 3.012, -7.942], [-1.259, 2.928, -7.949], [-2.511, 4.939, -7.153], [-2.519, 2.602, -7.159], [-0.008, 2.512, -7.124], [-0.035, 4.956, -7.112], [-4.944, 2.621, -7.038], [-0.016, 6.281, -6.33], [-2.497, 6.31, -6.306], [0.07, 3.769, -6.222], [-0.07, 1.281, -6.19], [-2.515, 3.779, -6.161], [-1.254, 6.291, -5.377], [-1.294, 1.261, -5.341], [1.29, 3.775, -5.351], [-1.242, 3.766, -5.319], [-3.784, 3.795, -5.303], [-1.252, 5.044, -4.461], [1.255, 5.034, -4.458], [-3.784, 2.515, -4.455], [-3.766, 5.04, -4.441], [-1.266, 2.515, -4.447], [0.0, 5.036, -3.561], [-2.518, 2.518, -3.561], [-2.518, 5.036, -3.561], [0.0, 0.0, -3.561], [0.0, 2.518, -3.561], [0.0, 6.294, -2.67], [-2.518, 3.777, -2.67], [-2.518, 6.294, -2.67], [0.0, 1.259, -2.67], [0.0, 3.777, -2.67], [1.259, 3.777, -1.78], [-1.259, 1.259, -1.78], [-1.259, 3.777, -1.78], [-1.259, 6.294, -1.78], [-3.777, 3.777, -1.78], [1.259, 5.036, -0.89], [-1.259, 2.518, -0.89], [-1.259, 5.036, -0.89], [-3.777, 2.518, -0.89], [1.259, 2.518, -0.89], [-2.518, 5.036, 0.0], [0.0, 0.0, 0.0], [0.0, 2.518, 0.0], [0.0, 5.036, 0.0], [-2.518, 2.518, 0.0], [-2.518, 6.294, 0.89], [0.0, 1.259, 0.89], [0.0, 3.777, 0.89], [-2.518, 1.259, 0.89], [-2.518, 3.777, 0.89], [-1.259, 3.777, 1.78], [-1.259, 6.294, 1.78], [-3.777, 3.777, 1.78], [1.259, 3.777, 1.78], [-1.259, 1.259, 1.78], [-1.259, 5.036, 2.67], [-3.777, 2.518, 2.67], [1.259, 2.518, 2.67], [1.259, 5.036, 2.67], [-1.259, 2.518, 2.67], [0.0, 2.518, 3.561], [0.0, 5.036, 3.561], [-2.518, 2.518, 3.561], [-2.518, 5.036, 3.561], [0.0, 0.0, 3.561], [-2.528, 6.302, 4.439], [-2.513, 3.766, 4.44], [-0.004, 6.285, 4.464], [-0.005, 1.277, 4.457], [-0.001, 3.77, 4.45], [-1.284, 6.284, 5.306], [-3.762, 3.783, 5.314], [1.256, 3.807, 5.346], [-1.257, 3.739, 5.343], [-1.253, 1.267, 5.381], [-3.782, 2.514, 6.156], [-1.278, 4.964, 6.188], [1.268, 2.587, 6.222], [1.247, 5.052, 6.303], [-1.248, 2.505, 6.333], [-0.1, 5.131, 7.038], [0.074, 2.471, 7.116], [-2.503, 5.026, 7.122], [-4.943, 2.517, 7.155], [-2.604, 2.516, 7.157], [-2.923, 3.78, 7.954], [-0.496, 6.234, 7.95], [0.485, 1.302, 7.973], [-2.094, 6.27, 7.96], [0.783, 4.252, 8.986], [-2.168, 3.498, 9.905], [0.137, 1.588, 10.046], [-1.479, 6.272, 10.486], [-0.089, 3.843, 11.743], [-1.6, 1.582, 11.964], [-3.366, 4.0, 12.591], [1.675, 4.62, 13.606], [-0.95, 5.659, 13.617], [-0.89, 2.697, 14.546], [-2.893, 5.195, 15.429], [-3.938, 2.575, 15.433], [0.44, 5.162, 16.345], [-2.091, 3.368, 17.256], [0.327, 1.898, 17.278], [-2.067, 6.404, 18.148], [-1.62, 1.464, 19.11], [-0.143, 3.881, 19.052], [-3.293, 3.846, 20.11]]}, "structure_relaxed_in_r2scan": {"lattice_angstrom": [[2.518, 5.035, 0.0], [-5.035, 2.518, 0.0], [-2.16, 0.519, 32.582]], "species": ["Pt", "Pt", "Y", "Pt", "Pt", "Y", "C", "C", "C", "C", "C", "C", "C", "C", "C", "C", "C", "C", "C", "C", "C", "C", "C", "C", "C", "C", "C", "C", "C", "C", "C", "C", "C", "C", "C", "C", "C", "C", "C", "C", "C", "C", "C", "C", "C", "C", "C", "C", "C", "C", "C", "C", "C", "C", "C", "C", "C", "C", "C", "C", "C", "C", "C", "C", "C", "C", "C", "C", "C", "C", "C", "C", "C", "C", "C", "C", "C", "C", "C", "C", "C", "C", "C", "C", "C", "C", "C", "C", "C", "C", "C", "C", "C", "C", "C", "C", "C", "C", "C", "Y", "Pt", "Pt", "Y", "Pt", "Pt", "Y", "Pt", "Pt", "Y", "Pt", "Pt", "Y", "Pt", "Pt", "Y", "Pt", "Pt", "Y"], "cartesian_positions_angstrom": [[-1.103, 6.527, -11.802], [1.263, 5.141, -11.76], [-3.834, 3.982, -10.464], [-0.823, 4.698, -9.996], [-1.605, 2.067, -9.838], [1.951, 4.171, -9.131], [-3.798, 4.633, -7.974], [-1.209, 4.529, -7.947], [-3.835, 2.995, -7.99], [-1.254, 2.913, -7.944], [-2.524, 4.942, -7.15], [-2.536, 2.597, -7.16], [0.001, 2.511, -7.13], [-0.058, 4.959, -7.1], [-4.984, 2.609, -7.06], [-0.013, 6.288, -6.327], [-2.497, 6.3, -6.298], [0.075, 3.759, -6.218], [-0.073, 1.28, -6.206], [-2.519, 3.772, -6.162], [-1.254, 6.294, -5.381], [-1.291, 1.263, -5.344], [1.289, 3.77, -5.345], [-1.247, 3.769, -5.314], [-3.789, 3.788, -5.312], [-1.251, 5.041, -4.459], [1.257, 5.033, -4.457], [-3.782, 2.516, -4.457], [-3.769, 5.039, -4.442], [-1.267, 2.515, -4.445], [0.0, 5.036, -3.561], [-2.518, 2.518, -3.561], [-2.518, 5.036, -3.561], [0.0, 0.0, -3.561], [0.0, 2.518, -3.561], [0.0, 6.294, -2.67], [-2.518, 3.777, -2.67], [-2.518, 6.294, -2.67], [0.0, 1.259, -2.67], [0.0, 3.777, -2.67], [1.259, 3.777, -1.78], [-1.259, 1.259, -1.78], [-1.259, 3.777, -1.78], [-1.259, 6.294, -1.78], [-3.777, 3.777, -1.78], [1.259, 5.036, -0.89], [-1.259, 2.518, -0.89], [-1.259, 5.036, -0.89], [-3.777, 2.518, -0.89], [1.259, 2.518, -0.89], [-2.518, 5.036, 0.0], [0.0, 0.0, 0.0], [0.0, 2.518, 0.0], [0.0, 5.036, 0.0], [-2.518, 2.518, 0.0], [-2.518, 6.294, 0.89], [0.0, 1.259, 0.89], [0.0, 3.777, 0.89], [-2.518, 1.259, 0.89], [-2.518, 3.777, 0.89], [-1.259, 3.777, 1.78], [-1.259, 6.294, 1.78], [-3.777, 3.777, 1.78], [1.259, 3.777, 1.78], [-1.259, 1.259, 1.78], [-1.259, 5.036, 2.67], [-3.777, 2.518, 2.67], [1.259, 2.518, 2.67], [1.259, 5.036, 2.67], [-1.259, 2.518, 2.67], [0.0, 2.518, 3.561], [0.0, 5.036, 3.561], [-2.518, 2.518, 3.561], [-2.518, 5.036, 3.561], [0.0, 0.0, 3.561], [-2.525, 6.302, 4.442], [-2.512, 3.768, 4.445], [0.0, 6.288, 4.457], [0.003, 1.268, 4.46], [-0.004, 3.775, 4.458], [-1.274, 6.284, 5.309], [-3.762, 3.784, 5.318], [1.26, 3.81, 5.343], [-1.265, 3.746, 5.35], [-1.255, 1.26, 5.374], [-3.771, 2.513, 6.168], [-1.283, 4.967, 6.208], [1.276, 2.594, 6.214], [1.251, 5.057, 6.297], [-1.248, 2.498, 6.323], [-0.092, 5.09, 7.06], [0.079, 2.461, 7.099], [-2.515, 5.035, 7.13], [-4.946, 2.512, 7.151], [-2.59, 2.501, 7.16], [-2.916, 3.781, 7.946], [-0.477, 6.238, 7.988], [0.503, 1.308, 7.944], [-2.116, 6.273, 7.973], [0.859, 4.452, 9.126], [-2.084, 3.448, 9.847], [0.314, 1.68, 9.995], [-1.457, 6.244, 10.461], [-0.107, 3.801, 11.746], [-1.492, 1.441, 11.823], [-3.233, 3.937, 12.59], [1.635, 4.548, 13.603], [-0.909, 5.763, 13.516], [-0.744, 2.657, 14.506], [-2.758, 5.098, 15.357], [-3.994, 2.568, 15.397], [0.475, 5.215, 16.293], [-2.034, 3.21, 17.156], [0.475, 1.925, 17.272], [-2.108, 6.319, 18.075], [-1.439, 1.456, 19.101], [-0.131, 3.955, 18.939], [-3.262, 3.723, 19.994]]}}, {"contact_face": "(100)", "contact_strains_percent": [-1.2, -1.2], "area_angstrom2": 57.1, "formula": "C169Pt32Y15", "electron_barrier_eV": 4.07, "hole_barrier_eV": 1.23, "interface_energy_J_per_m2": 4.82, "k_mesh": [4, 4, 1], "largest_force_eV_per_angstrom": 0.305, "relaxation_settled": true, "thickest_mixed_layer_angstrom": 0.0, "contact_atoms": 47, "contact_atoms_over_3.6_angstrom_from_the_semiconductors": 34, "structure_from_the_learned_potential": {"lattice_angstrom": [[7.553, 0.0, 0.0], [0.0, 7.553, 0.0], [0.566, 1.983, 33.016]], "species": ["Pt", "Pt", "Pt", "Pt", "Y", "Y", "Pt", "Pt", "Pt", "Pt", "Y", "C", "C", "C", "C", "C", "C", "C", "C", "C", "C", "C", "C", "C", "C", "C", "C", "C", "C", "C", "C", "C", "C", "C", "C", "C", "C", "C", "C", "C", "C", "C", "C", "C", "C", "C", "C", "C", "C", "C", "C", "C", "C", "C", "C", "C", "C", "C", "C", "C", "C", "C", "C", "C", "C", "C", "C", "C", "C", "C", "C", "C", "C", "C", "C", "C", "C", "C", "C", "C", "C", "C", "C", "C", "C", "C", "C", "C", "C", "C", "C", "C", "C", "C", "C", "C", "C", "C", "C", "C", "C", "C", "C", "C", "C", "C", "C", "C", "C", "C", "C", "C", "C", "C", "C", "C", "C", "C", "C", "C", "C", "C", "C", "C", "C", "C", "C", "C", "C", "C", "C", "C", "C", "C", "C", "C", "C", "C", "C", "C", "C", "C", "C", "C", "C", "C", "C", "C", "C", "C", "C", "C", "C", "C", "C", "C", "C", "C", "C", "C", "C", "C", "C", "C", "C", "C", "C", "C", "C", "C", "C", "C", "C", "C", "C", "C", "C", "C", "C", "C", "Pt", "Pt", "Pt", "Pt", "Y", "Y", "Pt", "Pt", "Pt", "Pt", "Y", "Y", "Pt", "Pt", "Pt", "Pt", "Y", "Y", "Pt", "Pt", "Pt", "Pt", "Y", "Y", "Pt", "Pt", "Pt", "Pt", "Y", "Y", "Pt", "Pt", "Pt", "Pt", "Y", "Y"], "cartesian_positions_angstrom": [[1.644, 6.025, -11.196], [3.408, 4.02, -11.174], [5.313, 2.225, -10.912], [7.324, 0.304, -10.929], [4.907, 7.4, -9.345], [0.169, 2.653, -9.326], [5.128, 4.402, -9.093], [7.489, 5.665, -9.091], [1.773, 0.093, -8.989], [3.315, 2.406, -8.972], [2.53, 5.028, -8.277], [2.456, 7.532, -7.118], [2.585, 2.537, -7.121], [7.095, 5.059, -7.058], [5.489, 5.012, -7.058], [5.514, 7.549, -7.019], [7.078, 2.508, -7.024], [7.037, 7.548, -6.941], [5.551, 2.519, -6.945], [2.519, 1.26, -6.341], [7.456, 3.78, -6.247], [2.519, 3.697, -6.255], [2.516, 6.366, -6.256], [7.455, 1.26, -6.226], [5.126, 6.288, -6.239], [5.134, 1.251, -6.23], [5.139, 3.775, -6.22], [7.445, 6.292, -6.213], [1.247, 3.775, -5.407], [3.801, 3.783, -5.399], [3.805, 1.258, -5.4], [1.233, 1.259, -5.404], [3.785, 6.3, -5.404], [1.232, 6.289, -5.402], [6.304, 3.789, -5.235], [6.292, 1.255, -5.221], [6.281, 6.28, -5.23], [3.78, 5.04, -4.484], [3.791, 2.516, -4.478], [1.255, 5.032, -4.482], [1.249, 7.557, -4.482], [1.246, 2.511, -4.48], [3.792, 0.003, -4.477], [6.299, 2.522, -4.394], [6.295, 5.031, -4.393], [6.285, -0.007, -4.393], [0.0, 0.0, -3.561], [0.0, 2.518, -3.561], [0.0, 5.036, -3.561], [2.518, 0.0, -3.561], [2.518, 2.518, -3.561], [2.518, 5.036, -3.561], [5.036, 0.0, -3.561], [5.036, 2.518, -3.561], [5.036, 5.036, -3.561], [0.0, 1.259, -2.67], [0.0, 3.777, -2.67], [0.0, 6.294, -2.67], [2.518, 1.259, -2.67], [2.518, 3.777, -2.67], [2.518, 6.294, -2.67], [5.036, 1.259, -2.67], [5.036, 3.777, -2.67], [5.036, 6.294, -2.67], [1.259, 6.294, -1.78], [1.259, 1.259, -1.78], [1.259, 3.777, -1.78], [3.777, 6.294, -1.78], [3.777, 1.259, -1.78], [3.777, 3.777, -1.78], [6.294, 6.294, -1.78], [6.294, 1.259, -1.78], [6.294, 3.777, -1.78], [1.259, 7.553, -0.89], [1.259, 2.518, -0.89], [1.259, 5.036, -0.89], [3.777, 7.553, -0.89], [3.777, 2.518, -0.89], [3.777, 5.036, -0.89], [6.294, 7.553, -0.89], [6.294, 2.518, -0.89], [6.294, 5.036, -0.89], [2.518, 5.036, 0.0], [2.518, 0.0, 0.0], [2.518, 2.518, 0.0], [5.036, 5.036, 0.0], [5.036, 0.0, 0.0], [5.036, 2.518, 0.0], [7.553, 5.036, 0.0], [7.553, 0.0, 0.0], [7.553, 2.518, 0.0], [2.518, 6.294, 0.89], [2.518, 1.259, 0.89], [2.518, 3.777, 0.89], [5.036, 6.294, 0.89], [5.036, 1.259, 0.89], [5.036, 3.777, 0.89], [7.553, 6.294, 0.89], [7.553, 1.259, 0.89], [7.553, 3.777, 0.89], [3.777, 3.777, 1.78], [3.777, 6.294, 1.78], [3.777, 1.259, 1.78], [6.294, 3.777, 1.78], [6.294, 6.294, 1.78], [6.294, 1.259, 1.78], [1.259, 3.777, 1.78], [1.259, 6.294, 1.78], [1.259, 1.259, 1.78], [3.777, 5.036, 2.67], [3.777, 7.553, 2.67], [3.777, 2.518, 2.67], [6.294, 5.036, 2.67], [6.294, 7.553, 2.67], [6.294, 2.518, 2.67], [1.259, 5.036, 2.67], [1.259, 7.553, 2.67], [1.259, 2.518, 2.67], [5.036, 2.518, 3.561], [5.036, 5.036, 3.561], [5.036, 0.0, 3.561], [7.553, 2.518, 3.561], [7.553, 5.036, 3.561], [7.553, 0.0, 3.561], [2.518, 2.518, 3.561], [2.518, 5.036, 3.561], [2.518, 0.0, 3.561], [2.511, 1.25, 4.432], [5.039, 1.252, 4.431], [-0.002, 1.261, 4.428], [5.034, 3.791, 4.451], [2.516, 3.793, 4.45], [7.562, 3.789, 4.458], [7.552, 6.28, 4.459], [5.039, 6.287, 4.466], [2.519, 6.286, 4.468], [3.78, 1.25, 5.298], [6.297, 1.258, 5.316], [1.246, 1.259, 5.303], [3.776, 3.783, 5.331], [6.29, 3.789, 5.347], [1.269, 3.791, 5.356], [3.781, 6.289, 5.362], [1.245, 6.286, 5.363], [6.307, 6.282, 5.366], [3.777, 2.51, 6.163], [1.265, 2.51, 6.179], [6.278, 2.522, 6.194], [3.783, 0.012, 6.206], [1.222, 7.564, 6.206], [6.318, -0.002, 6.222], [3.791, 5.023, 6.272], [6.29, 5.03, 6.306], [1.259, 5.043, 6.309], [7.55, 2.522, 7.016], [2.562, 2.485, 7.025], [4.974, 2.489, 7.063], [2.422, 0.021, 7.067], [5.094, 0.012, 7.075], [0.021, 0.038, 7.169], [2.534, 5.032, 7.204], [5.027, 5.021, 7.22], [7.556, 5.022, 7.249], [2.67, 6.383, 7.932], [5.037, 1.25, 7.947], [2.5, 1.254, 7.946], [0.015, 1.354, 7.976], [2.538, 3.65, 8.012], [7.545, 3.661, 8.062], [5.016, 3.689, 8.079], [7.478, 6.345, 8.085], [5.038, 6.332, 8.118], [3.725, 6.827, 8.708], [3.756, 0.874, 8.739], [6.294, 1.664, 8.771], [1.274, 1.657, 8.765], [1.294, 3.234, 8.8], [6.284, 3.275, 8.853], [3.716, 3.587, 8.95], [6.312, 6.453, 8.947], [0.36, 6.008, 10.28], [3.959, 2.049, 10.47], [6.046, 0.43, 10.48], [2.199, 4.167, 10.54], [5.285, 4.73, 10.604], [1.194, 1.314, 11.096], [0.236, 4.232, 12.36], [2.106, 6.123, 12.368], [5.855, 2.334, 12.443], [4.183, 0.263, 12.462], [6.833, 6.898, 13.183], [3.149, 3.288, 13.207], [5.944, 4.216, 14.366], [2.196, 0.478, 14.237], [3.911, 5.982, 14.352], [0.298, 2.333, 14.286], [5.001, 1.344, 15.194], [1.199, 5.116, 15.224], [4.047, 4.161, 16.296], [0.292, 0.356, 16.138], [5.829, 6.161, 16.226], [2.182, 2.252, 16.253], [6.871, 3.231, 17.174], [3.089, 7.018, 17.169], [2.09, 4.119, 18.175], [6.038, 0.512, 18.13], [0.199, 6.01, 18.089], [4.062, 2.32, 18.222], [1.201, 1.359, 19.139], [4.997, 5.116, 19.138], [0.229, 4.222, 20.151], [4.109, 0.321, 19.963], [2.116, 6.115, 19.944], [5.931, 2.274, 20.192], [3.1, 3.238, 21.233], [6.879, 7.011, 21.253]]}, "structure_relaxed_in_r2scan": {"lattice_angstrom": [[7.553, 0.0, 0.0], [0.0, 7.553, 0.0], [0.512, 1.955, 33.064]], "species": ["Pt", "Pt", "Pt", "Pt", "Y", "Y", "Pt", "Pt", "Pt", "Pt", "Y", "C", "C", "C", "C", "C", "C", "C", "C", "C", "C", "C", "C", "C", "C", "C", "C", "C", "C", "C", "C", "C", "C", "C", "C", "C", "C", "C", "C", "C", "C", "C", "C", "C", "C", "C", "C", "C", "C", "C", "C", "C", "C", "C", "C", "C", "C", "C", "C", "C", "C", "C", "C", "C", "C", "C", "C", "C", "C", "C", "C", "C", "C", "C", "C", "C", "C", "C", "C", "C", "C", "C", "C", "C", "C", "C", "C", "C", "C", "C", "C", "C", "C", "C", "C", "C", "C", "C", "C", "C", "C", "C", "C", "C", "C", "C", "C", "C", "C", "C", "C", "C", "C", "C", "C", "C", "C", "C", "C", "C", "C", "C", "C", "C", "C", "C", "C", "C", "C", "C", "C", "C", "C", "C", "C", "C", "C", "C", "C", "C", "C", "C", "C", "C", "C", "C", "C", "C", "C", "C", "C", "C", "C", "C", "C", "C", "C", "C", "C", "C", "C", "C", "C", "C", "C", "C", "C", "C", "C", "C", "C", "C", "C", "C", "C", "C", "C", "C", "C", "C", "Pt", "Pt", "Pt", "Pt", "Y", "Y", "Pt", "Pt", "Pt", "Pt", "Y", "Y", "Pt", "Pt", "Pt", "Pt", "Y", "Y", "Pt", "Pt", "Pt", "Pt", "Y", "Y", "Pt", "Pt", "Pt", "Pt", "Y", "Y", "Pt", "Pt", "Pt", "Pt", "Y", "Y"], "cartesian_positions_angstrom": [[1.687, 6.051, -11.237], [3.397, 4.008, -11.189], [5.354, 2.258, -10.912], [7.354, 0.32, -10.908], [4.908, 7.42, -9.342], [0.233, 2.683, -9.331], [5.181, 4.41, -9.087], [7.508, 5.72, -9.06], [1.808, 0.115, -8.996], [3.393, 2.418, -8.934], [2.565, 5.047, -8.329], [2.445, 7.535, -7.129], [2.608, 2.54, -7.118], [7.11, 5.059, -7.054], [5.492, 5.021, -7.056], [5.516, 7.559, -7.024], [7.078, 2.515, -7.042], [7.054, 7.55, -6.948], [5.516, 2.519, -6.962], [2.508, 1.258, -6.338], [7.464, 3.779, -6.245], [2.529, 3.7, -6.26], [2.509, 6.372, -6.263], [7.458, 1.262, -6.232], [5.127, 6.293, -6.244], [5.13, 1.26, -6.225], [5.14, 3.78, -6.214], [7.452, 6.294, -6.206], [1.248, 3.768, -5.408], [3.812, 3.785, -5.4], [3.81, 1.262, -5.399], [1.223, 1.258, -5.396], [3.791, 6.302, -5.411], [1.23, 6.293, -5.398], [6.309, 3.787, -5.234], [6.294, 1.261, -5.226], [6.278, 6.282, -5.23], [3.782, 5.042, -4.491], [3.79, 2.516, -4.481], [1.254, 5.032, -4.491], [1.245, 7.556, -4.478], [1.246, 2.516, -4.483], [3.788, 0.003, -4.485], [6.3, 2.523, -4.394], [6.295, 5.035, -4.389], [6.288, -0.004, -4.393], [0.0, 0.0, -3.561], [0.0, 2.518, -3.561], [0.0, 5.036, -3.561], [2.518, 0.0, -3.561], [2.518, 2.518, -3.561], [2.518, 5.036, -3.561], [5.036, 0.0, -3.561], [5.036, 2.518, -3.561], [5.036, 5.036, -3.561], [0.0, 1.259, -2.67], [0.0, 3.777, -2.67], [0.0, 6.294, -2.67], [2.518, 1.259, -2.67], [2.518, 3.777, -2.67], [2.518, 6.294, -2.67], [5.036, 1.259, -2.67], [5.036, 3.777, -2.67], [5.036, 6.294, -2.67], [1.259, 6.294, -1.78], [1.259, 1.259, -1.78], [1.259, 3.777, -1.78], [3.777, 6.294, -1.78], [3.777, 1.259, -1.78], [3.777, 3.777, -1.78], [6.294, 6.294, -1.78], [6.294, 1.259, -1.78], [6.294, 3.777, -1.78], [1.259, 7.553, -0.89], [1.259, 2.518, -0.89], [1.259, 5.036, -0.89], [3.777, 7.553, -0.89], [3.777, 2.518, -0.89], [3.777, 5.036, -0.89], [6.294, 7.553, -0.89], [6.294, 2.518, -0.89], [6.294, 5.036, -0.89], [2.518, 5.036, 0.0], [2.518, 0.0, 0.0], [2.518, 2.518, 0.0], [5.036, 5.036, 0.0], [5.036, 0.0, 0.0], [5.036, 2.518, 0.0], [7.553, 5.036, 0.0], [7.553, 0.0, 0.0], [7.553, 2.518, 0.0], [2.518, 6.294, 0.89], [2.518, 1.259, 0.89], [2.518, 3.777, 0.89], [5.036, 6.294, 0.89], [5.036, 1.259, 0.89], [5.036, 3.777, 0.89], [7.553, 6.294, 0.89], [7.553, 1.259, 0.89], [7.553, 3.777, 0.89], [3.777, 3.777, 1.78], [3.777, 6.294, 1.78], [3.777, 1.259, 1.78], [6.294, 3.777, 1.78], [6.294, 6.294, 1.78], [6.294, 1.259, 1.78], [1.259, 3.777, 1.78], [1.259, 6.294, 1.78], [1.259, 1.259, 1.78], [3.777, 5.036, 2.67], [3.777, 7.553, 2.67], [3.777, 2.518, 2.67], [6.294, 5.036, 2.67], [6.294, 7.553, 2.67], [6.294, 2.518, 2.67], [1.259, 5.036, 2.67], [1.259, 7.553, 2.67], [1.259, 2.518, 2.67], [5.036, 2.518, 3.561], [5.036, 5.036, 3.561], [5.036, 0.0, 3.561], [7.553, 2.518, 3.561], [7.553, 5.036, 3.561], [7.553, 0.0, 3.561], [2.518, 2.518, 3.561], [2.518, 5.036, 3.561], [2.518, 0.0, 3.561], [2.518, 1.252, 4.436], [5.038, 1.252, 4.438], [-0.002, 1.258, 4.44], [5.035, 3.79, 4.448], [2.518, 3.791, 4.454], [7.55, 3.79, 4.46], [7.553, 6.281, 4.463], [5.036, 6.287, 4.463], [2.51, 6.288, 4.469], [3.782, 1.252, 5.311], [6.294, 1.258, 5.329], [1.254, 1.256, 5.314], [3.781, 3.786, 5.334], [6.281, 3.789, 5.349], [1.263, 3.788, 5.354], [3.78, 6.284, 5.364], [1.243, 6.286, 5.369], [6.301, 6.288, 5.365], [3.773, 2.515, 6.168], [1.268, 2.513, 6.188], [6.276, 2.526, 6.197], [3.782, 0.004, 6.214], [1.23, 7.562, 6.22], [6.319, -0.005, 6.237], [3.792, 5.023, 6.28], [6.288, 5.032, 6.291], [1.249, 5.038, 6.303], [7.547, 2.529, 7.027], [2.567, 2.486, 7.038], [4.973, 2.503, 7.066], [2.434, 0.02, 7.087], [5.086, 0.013, 7.091], [0.03, 0.031, 7.18], [2.525, 5.032, 7.2], [5.035, 5.017, 7.221], [7.542, 5.025, 7.236], [2.68, 6.378, 7.943], [5.031, 1.263, 7.943], [2.503, 1.263, 7.958], [0.006, 1.353, 7.979], [2.538, 3.671, 8.009], [7.543, 3.679, 8.07], [5.001, 3.69, 8.077], [7.467, 6.336, 8.072], [5.044, 6.318, 8.122], [3.73, 6.816, 8.754], [3.757, 0.889, 8.748], [6.287, 1.669, 8.763], [1.266, 1.679, 8.78], [1.294, 3.262, 8.795], [6.274, 3.293, 8.871], [3.706, 3.63, 8.962], [6.336, 6.468, 8.953], [0.358, 6.002, 10.284], [3.981, 2.089, 10.449], [6.029, 0.425, 10.442], [2.173, 4.146, 10.57], [5.226, 4.811, 10.57], [1.205, 1.274, 11.074], [0.192, 4.194, 12.374], [2.066, 6.118, 12.382], [5.8, 2.329, 12.492], [4.208, 0.182, 12.427], [6.834, 6.869, 13.207], [3.12, 3.29, 13.168], [5.909, 4.237, 14.388], [2.184, 0.54, 14.181], [3.824, 5.967, 14.387], [0.253, 2.335, 14.343], [4.929, 1.31, 15.157], [1.188, 5.072, 15.235], [3.991, 4.12, 16.329], [0.277, 0.266, 16.098], [5.734, 6.156, 16.272], [2.152, 2.164, 16.337], [6.81, 3.218, 17.149], [3.039, 7.012, 17.229], [2.018, 4.1, 18.198], [6.038, 0.563, 18.116], [0.119, 5.967, 18.108], [4.046, 2.35, 18.331], [1.134, 1.386, 19.208], [4.999, 5.085, 19.194], [0.214, 4.218, 20.221], [4.132, 0.25, 19.977], [2.061, 6.134, 19.943], [5.925, 2.225, 20.277], [3.09, 3.22, 21.301], [6.858, 7.005, 21.32]]}}], "notes_on_the_results": {"notes": ["the search could add or remove atoms at the chemical potentials given, as if from a reservoir, and the interface energy includes what that gained; had the two crystals been their only source, with pure elements left over, the same cells would give 4.66 J/m², or less if those elements reacted in turn"]}, "run_times": ["structure search with the learned potential PET-MAD, 4 runs (107 to 216 atoms): 779 to 1,410 s each on 16 vCPUs (AMD EPYC).", "r²SCAN relaxation in our DFT code, 3 runs (118 to 216 atoms): 115 to 327 s each on 16 vCPUs (AMD EPYC).", "r²SCAN single point in our DFT code (160 atoms): 279 s on 16 vCPUs (AMD EPYC).", "r²SCAN single point in our DFT code, 2 runs (118 to 216 atoms): 69 to 545 s each on 16 vCPUs (AMD EPYC, Intel Xeon)."]}